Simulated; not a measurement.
{"formula": "BaAg2GeSe2S2", "space_group": "C2", "property": "orbital make-up of the electronic states", "method": {"name": "r²SCAN+rVV10, with Löwdin's projections of the states", "program": "our DFT code", "known_error": "In our tests on 61 crystals, our DFT code and VASP agreed within 0.05 eV on a centre and 1 point on a share nine times in ten, but another choice of orbitals often changes a share by 10 to 60% of itself, and typically moves a centre by 0.1 eV, or by 0.3 for an early metal's d and 0.7 for a metal's p."}, "notes": ["Our DFT code projects the states on free atoms' orbitals, made orthogonal by Löwdin's method, and our own script averages over energy, so counts and shares are approximate.", "A shell's centre is the mean energy of the middle 80% of its filled states, over all its element's atoms, and its marks are the means around their 10% and 90% points. Its count includes its share of the bonds, so a formally empty shell has one too.", "Energies are from the valence-band top, and states are counted down to −12 eV, or −17 for Ba 5p, Ge 4s, Ge 4p, Se 4p and S 3p. A shell may have gaps between its marks, so its centre is a mean and needn't be a level. Weight in a distant band can pull a mark far out, and the centre too.", "The shares of the highest filled and the lowest empty state are means over any states that are degenerate with them. Those within 0.3 eV can differ, since a flatter band nearby can outweigh that state.", "The rest of the states lies in shells that aren't named, such as most elements' outer s, or in no orbital, as between the atoms. At the lowest empty state it is so large that the named shells are a poor description. Most metals' empty p shells aren't projected on, so their neighbours' counts and shares take in part of that weight.", "The empty d shell of Ba is projected on for the shares, and not for the counts.", "The d shell of Ba is wide enough to take in part of the neighbours' states, so its weight in the filled states can be too high.", "These states are calculated without spin–orbit coupling, which would split Ba 5p and Se 4p.", "The remaining notes are on the crystal's structure and ground state.", "r²SCAN+rVV10 puts Cu's and Ag's filled d levels too high, so such a compound's gap is typically 0.6 to 1.1 eV too narrow, and can close."], "structure": {"cell": {"a": 10.664, "b": 6.895, "c": 7.103, "beta": 130.57}, "sites": [["Ag", "4c", 0.1914, 0, 0.6772], ["Ba", "2a", 0, 0.9782, 0], ["Ge", "2b", 0, 0.5046, 0.5], ["Se", "4c", 0.1553, 0.3035, 0.8532], ["S", "4c", 0.1634, 0.6864, 0.4805]], "relaxed_in": "r²SCAN+rVV10", "starting_structure": "a calculated one from the Open Quantum Materials Database"}, "values": {"filled_shells": {"Ag 4d": {"electrons_per_atom": 9.8, "centre_eV": -4.29, "lower_mark_eV": -5.4, "upper_mark_eV": -2.7}, "Ba 5p": {"electrons_per_atom": 6.0, "centre_eV": -13.59, "lower_mark_eV": -14.3, "upper_mark_eV": -13.0}, "Ge 4s": {"electrons_per_atom": 1.2, "centre_eV": -11.06, "lower_mark_eV": -15.3, "upper_mark_eV": -7.8}, "Ge 4p": {"electrons_per_atom": 2.2, "centre_eV": null, "lower_mark_eV": null, "upper_mark_eV": -3.4}, "Se 4p": {"electrons_per_atom": 4.8, "centre_eV": -3.42, "lower_mark_eV": -6.1, "upper_mark_eV": -1.6}, "S 3p": {"electrons_per_atom": 4.9, "centre_eV": -3.8, "lower_mark_eV": -6.5, "upper_mark_eV": -1.8}}, "shares_within_0.3_eV_of_the_valence_band_top_percent": {"Se 4p": 41, "S 3p": 27, "Ag 4d": 25, "Ge 4p": 1, "the rest": 5}, "shares_within_0.3_eV_of_the_conduction_band_bottom_percent": {"Ge 4s": 22, "Ba 5d": 19, "Se 4p": 17, "S 3p": 14, "Ag 4d": 3, "Ge 4p": 1, "the rest": 25}, "shares_of_the_highest_filled_state_percent": {"Se 4p": 43, "S 3p": 29, "Ag 4d": 26, "the rest": 3}, "shares_of_the_lowest_empty_state_percent": {"Se 4p": 8, "Ge 4s": 8, "S 3p": 6, "Ag 4d": 4, "Ba 5d": 3, "the rest": 70}}, "ground_state": {"method": "r²SCAN+rVV10", "program": "our DFT code", "energy_above_hull_meV_per_atom": 4, "magnetic_order": "none"}, "notes_on_the_results": {"notes": ["Part of Ge 4p lies far down, among the s bands, which pull its lower mark down to −14.1 eV, and can pull its centre too, which comes out at −7.29 eV, so neither is given as a value.", "The highest energy at which Ba 5p holds most of the states is −12.86 eV, and the next band begins 3.90 eV above that."]}, "run_times": {"this_property": ["Our DFT code, r²SCAN+rVV10 single point with density of states, 2 runs (8 atoms, 6×6×6 k-mesh, 11×11×11 k-mesh for the density of states): 48 to 49 s each on 16 vCPUs (AMD EPYC).", "Of these, the runs added for the analysis of the shells (methods run: r²SCAN+rVV10) used 13 vCPU-minutes.", "Of these, the runs added for the analysis of the band edges (methods run: r²SCAN+rVV10) used 13 vCPU-minutes.", "A calculation may also rest on runs that weren't added for it."]}}